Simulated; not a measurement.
{"series": "added H, on Si(110), with one H on each top Si atom", "what_changes": "the coverage", "about": "These values are gathered from the members' own records, and the series may have further members that aren't given here. A pair of members is compared in the methods that have both. The methods disagree on it if two put it in opposite orders, each by more than any stated margin, and it's otherwise too close to tell if one is within that margin. Signs are counted likewise. A percentage is null where the mean size is within the margin. Agreement between methods doesn't show that they're right.", "quantities": [{"quantity": "the mean energy of 1/2 H₂(g) → H(surface), in eV", "methods_and_checks": ["r²SCAN+rVV10, on the lowest structures that a search on learned potentials and DFT's relaxations found. A mean or a change counts from the starting surface. RPBE, rev-vdW-DF2 and HSE06 are single points on the r²SCAN+rVV10 structures and lattice, and of those only rev-vdW-DF2 has dispersion. The cell keeps the untreated lattice, so a modified layer can be strained. Energies have no zero-point, thermal or spin–orbit terms, and none is a barrier. Against measurements, r²SCAN+rVV10 overbound atoms on metals by a mean 12% of their bonds (28% for halogens), where RPBE erred by 5%, and its shifts of levels were off by 38%. Both missed our marks. No binding energy was checked on a semiconductor."], "members": [{"member": "1.6 per nm², or 1/3 for each (1×1) cell of the unreconstructed face", "note": "Back bonds broken in the cell: 1. Added atoms that lie beneath a neighbour: 0. Atoms other than H, N, O, S and halogens that lie over 1.2 Å from the starting places that they best match: 1 Si (up to 1.5 Å).", "r²SCAN+rVV10": 0.2, "RPBE": 0.26, "rev-vdW-DF2": 0.21, "HSE06": 0.21}, {"member": "3.2 per nm², or 2/3 for each (1×1) cell of the unreconstructed face", "note": "Back bonds broken in the cell: 3. Added atoms that lie beneath a neighbour: 0. Atoms other than H, N, O, S and halogens that lie over 1.2 Å from the starting places that they best match: 1 Si (up to 3.9 Å; 1 lifted by over 1.5 Å, and at most 2.0). New bonds among the surface's own atoms: 1 Si–Si.", "r²SCAN+rVV10": 0.09, "RPBE": 0.17, "rev-vdW-DF2": 0.1, "HSE06": 0.09}, {"member": "4.8 per nm², or 1 for each (1×1) cell of the unreconstructed face", "note": "Back bonds broken in the cell: 5. Added atoms that lie beneath a neighbour: 0. Atoms other than H, N, O, S and halogens that lie over 1.2 Å from the starting places that they best match: 2 Si (up to 4.8 Å; 2 lifted by over 1.5 Å, and at most 2.1). New bonds among the surface's own atoms: 2 Si–Si.", "r²SCAN+rVV10": 0.05, "RPBE": 0.11, "rev-vdW-DF2": 0.06, "HSE06": 0.05}, {"member": "6.4 per nm², or 4/3 for each (1×1) cell of the unreconstructed face", "note": "Back bonds broken in the cell: 6. Added atoms that lie beneath a neighbour: 0. Atoms other than H, N, O, S and halogens that lie over 1.2 Å from the starting places that they best match: 3 Si (up to 6.0 Å; 3 lifted by over 1.5 Å, and at most 3.6). New bonds among the surface's own atoms: 2 Si–Si.", "r²SCAN+rVV10": 0.06, "RPBE": 0.09, "rev-vdW-DF2": 0.07, "HSE06": 0.04}, {"member": "9.6 per nm², or 2 for each (1×1) cell of the unreconstructed face", "note": "Back bonds broken in the cell: 11. Added atoms that lie beneath a neighbour: 1. Atoms other than H, N, O, S and halogens that lie over 1.2 Å from the starting places that they best match: 5 Si (up to 7.0 Å; 5 lifted by over 1.5 Å, and at most 3.8). New bonds among the surface's own atoms: 5 Si–Si.", "r²SCAN+rVV10": 0.05, "RPBE": 0.07, "rev-vdW-DF2": 0.06, "HSE06": 0.03}], "agreement": {"margin": 0.03, "all methods": {"on_each_member's_sign": {"agree": 4, "disagree": 0, "too_close_to_tell": 1}, "on_each_pair's_order": {"agree": 6, "disagree": 0, "too_close_to_tell": 4}}, "RPBE against r²SCAN+rVV10": {"on_each_member's_sign": {"agree": 5, "disagree": 0}, "on_each_pair's_order": {"agree": 6, "disagree": 0, "too_close_to_tell": 4}, "mean_difference": 0.05, "mean_absolute_difference_as_percent_of_the_mean_size": 55.6, "mean_absolute_difference_in_changes_between_members_as_percent_of_their_mean_size": 44.1}, "rev-vdW-DF2 against r²SCAN+rVV10": {"on_each_member's_sign": {"agree": 5, "disagree": 0}, "on_each_pair's_order": {"agree": 6, "disagree": 0, "too_close_to_tell": 4}, "mean_difference": 0.01, "mean_absolute_difference_as_percent_of_the_mean_size": 11.1, "mean_absolute_difference_in_changes_between_members_as_percent_of_their_mean_size": 0.0}, "HSE06 against r²SCAN+rVV10": {"on_each_member's_sign": {"agree": 4, "disagree": 0, "too_close_to_tell": 1}, "on_each_pair's_order": {"agree": 6, "disagree": 0, "too_close_to_tell": 4}, "mean_difference": -0.006, "mean_absolute_difference_as_percent_of_the_mean_size": 11.1, "mean_absolute_difference_in_changes_between_members_as_percent_of_their_mean_size": 23.5}}}, {"quantity": "the rise of the vacuum level over the slab's inside, in eV", "methods_and_checks": ["r²SCAN+rVV10, on the lowest structures that a search on learned potentials and DFT's relaxations found. A mean or a change counts from the starting surface. RPBE, rev-vdW-DF2 and HSE06 are single points on the r²SCAN+rVV10 structures and lattice, and of those only rev-vdW-DF2 has dispersion. The cell keeps the untreated lattice, so a modified layer can be strained. Energies have no zero-point, thermal or spin–orbit terms, and none is a barrier. Against measurements, r²SCAN+rVV10 overbound atoms on metals by a mean 12% of their bonds (28% for halogens), where RPBE erred by 5%, and its shifts of levels were off by 38%. Both missed our marks. No binding energy was checked on a semiconductor. A rebuilt layer's shift of levels depends on the structure that its search ended in, which all the methods share. In 76 such layers a second search moved it by a mean 22% (0.24 eV) in r²SCAN+rVV10, and by up to 2 eV, with a change of sign. It moved 78 plain overlayers' shifts by a mean 4%, and seven of those by 0.05 to 0.5 eV."], "members": [{"member": "1.6 per nm², or 1/3 for each (1×1) cell of the unreconstructed face", "r²SCAN+rVV10": 0.06, "RPBE": 0.06, "rev-vdW-DF2": 0.06, "HSE06": 0.06}, {"member": "3.2 per nm², or 2/3 for each (1×1) cell of the unreconstructed face", "r²SCAN+rVV10": 0.04, "RPBE": 0.05, "rev-vdW-DF2": 0.04, "HSE06": 0.05}, {"member": "4.8 per nm², or 1 for each (1×1) cell of the unreconstructed face", "r²SCAN+rVV10": 0.05, "RPBE": 0.05, "rev-vdW-DF2": 0.04, "HSE06": 0.06}, {"member": "6.4 per nm², or 4/3 for each (1×1) cell of the unreconstructed face", "r²SCAN+rVV10": 0.03, "RPBE": 0.05, "rev-vdW-DF2": 0.03, "HSE06": 0.05}, {"member": "9.6 per nm², or 2 for each (1×1) cell of the unreconstructed face", "r²SCAN+rVV10": 0.07, "RPBE": 0.09, "rev-vdW-DF2": 0.07, "HSE06": 0.09}], "agreement": {"margin": 0.03, "all methods": {"on_each_member's_sign": {"agree": 4, "disagree": 0, "too_close_to_tell": 1}, "on_each_pair's_order": {"agree": 1, "disagree": 0, "too_close_to_tell": 9}}, "RPBE against r²SCAN+rVV10": {"on_each_member's_sign": {"agree": 4, "disagree": 0, "too_close_to_tell": 1}, "on_each_pair's_order": {"agree": 1, "disagree": 0, "too_close_to_tell": 9}, "mean_difference": 0.01, "mean_absolute_difference_as_percent_of_the_mean_size": 20.0, "mean_absolute_difference_in_changes_between_members_as_percent_of_their_mean_size": null}, "rev-vdW-DF2 against r²SCAN+rVV10": {"on_each_member's_sign": {"agree": 4, "disagree": 0, "too_close_to_tell": 1}, "on_each_pair's_order": {"agree": 1, "disagree": 0, "too_close_to_tell": 9}, "mean_difference": -0.002, "mean_absolute_difference_as_percent_of_the_mean_size": 4.0, "mean_absolute_difference_in_changes_between_members_as_percent_of_their_mean_size": null}, "HSE06 against r²SCAN+rVV10": {"on_each_member's_sign": {"agree": 4, "disagree": 0, "too_close_to_tell": 1}, "on_each_pair's_order": {"agree": 1, "disagree": 0, "too_close_to_tell": 9}, "mean_difference": 0.012, "mean_absolute_difference_as_percent_of_the_mean_size": 24.0, "mean_absolute_difference_in_changes_between_members_as_percent_of_their_mean_size": null}}}, {"quantity": "the energy to take off SiH₂(g), in eV", "methods_and_checks": ["r²SCAN+rVV10. Each value is one local removal from the lowest structure that a search found, with ligands from within 5 Å. What stays behind was only relaxed, so a value is an upper bound, and can jump by several eV between members with the atom that was within reach and how well its hole heals. All the methods share those structures, so their agreement doesn't make such a jump a trend in etching. None has been checked against a measurement. RPBE, rev-vdW-DF2 and HSE06 are single points on the r²SCAN+rVV10 structures and lattice, and of those only rev-vdW-DF2 has dispersion. The cell keeps the untreated lattice, so a modified layer can be strained. Energies have no zero-point, thermal or spin–orbit terms, and none is a barrier."], "members": [{"member": "1.6 per nm², or 1/3 for each (1×1) cell of the unreconstructed face", "note": "Bonds cut: 3 Si–Si and 1 Si–H. It had 1 of its 2 ligands, and took 1 from other atoms.", "r²SCAN+rVV10": 3.78, "RPBE": 2.98, "rev-vdW-DF2": 3.42, "HSE06": 3.47}, {"member": "3.2 per nm², or 2/3 for each (1×1) cell of the unreconstructed face", "note": "Bonds cut: 1 Si–Si and 1 Si–H. It had 2 of its 2 ligands already.", "r²SCAN+rVV10": 3.0, "RPBE": 2.38, "rev-vdW-DF2": 2.74, "HSE06": 2.7}, {"member": "4.8 per nm², or 1 for each (1×1) cell of the unreconstructed face", "note": "Bonds cut: 1 Si–Si and 1 Si–H. It had 2 of its 2 ligands already.", "r²SCAN+rVV10": 2.94, "RPBE": 2.29, "rev-vdW-DF2": 2.68, "HSE06": 2.64}, {"member": "6.4 per nm², or 4/3 for each (1×1) cell of the unreconstructed face", "note": "Bonds cut: 1 Si–Si and 1 Si–H. It had 2 of its 2 ligands already.", "r²SCAN+rVV10": 2.83, "RPBE": 2.33, "rev-vdW-DF2": 2.57, "HSE06": 2.61}, {"member": "9.6 per nm², or 2 for each (1×1) cell of the unreconstructed face", "note": "Bonds cut: 1 Si–Si and 1 Si–H. It had 2 of its 2 ligands already.", "r²SCAN+rVV10": 2.86, "RPBE": 2.19, "rev-vdW-DF2": 2.6, "HSE06": 2.55}], "agreement": {"margin": 0.03, "all methods": {"on_each_member's_sign": {"agree": 5, "disagree": 0}, "on_each_pair's_order": {"agree": 8, "disagree": 1, "too_close_to_tell": 1}}, "RPBE against r²SCAN+rVV10": {"on_each_member's_sign": {"agree": 5, "disagree": 0}, "on_each_pair's_order": {"agree": 8, "disagree": 1, "too_close_to_tell": 1}, "mean_difference": -0.648, "mean_absolute_difference_as_percent_of_the_mean_size": 21.0, "mean_absolute_difference_in_changes_between_members_as_percent_of_their_mean_size": 31.9}, "rev-vdW-DF2 against r²SCAN+rVV10": {"on_each_member's_sign": {"agree": 5, "disagree": 0}, "on_each_pair's_order": {"agree": 9, "disagree": 0, "too_close_to_tell": 1}, "mean_difference": -0.28, "mean_absolute_difference_as_percent_of_the_mean_size": 9.1, "mean_absolute_difference_in_changes_between_members_as_percent_of_their_mean_size": 9.8}, "HSE06 against r²SCAN+rVV10": {"on_each_member's_sign": {"agree": 5, "disagree": 0}, "on_each_pair's_order": {"agree": 8, "disagree": 0, "too_close_to_tell": 2}, "mean_difference": -0.288, "mean_absolute_difference_as_percent_of_the_mean_size": 9.3, "mean_absolute_difference_in_changes_between_members_as_percent_of_their_mean_size": 9.3}}}, {"quantity": "the energy to take off SiH₄(g), in eV", "methods_and_checks": ["r²SCAN+rVV10. Each value is one local removal from the lowest structure that a search found, with ligands from within 5 Å. What stays behind was only relaxed, so a value is an upper bound, and can jump by several eV between members with the atom that was within reach and how well its hole heals. All the methods share those structures, so their agreement doesn't make such a jump a trend in etching. None has been checked against a measurement. RPBE, rev-vdW-DF2 and HSE06 are single points on the r²SCAN+rVV10 structures and lattice, and of those only rev-vdW-DF2 has dispersion. The cell keeps the untreated lattice, so a modified layer can be strained. Energies have no zero-point, thermal or spin–orbit terms, and none is a barrier."], "members": [{"member": "1.6 per nm², or 1/3 for each (1×1) cell of the unreconstructed face", "note": "Bonds cut: 2 Si–Si and 2 Si–H. It had 2 of its 4 ligands, and took 2 from other atoms.", "r²SCAN+rVV10": 2.53, "RPBE": 1.58, "rev-vdW-DF2": 2.2, "HSE06": 2.35}, {"member": "3.2 per nm², or 2/3 for each (1×1) cell of the unreconstructed face", "note": "Bonds cut: 2 Si–Si and 2 Si–H. It had 2 of its 4 ligands, and took 2 from other atoms. With the rest in its lowest known form it would be 1.00 eV in r²SCAN+rVV10.", "r²SCAN+rVV10": 2.0, "RPBE": 0.96, "rev-vdW-DF2": 1.74, "HSE06": 1.73}, {"member": "4.8 per nm², or 1 for each (1×1) cell of the unreconstructed face", "note": "Bonds cut: 1 Si–Si and 1 Si–H. It had 3 of its 4 ligands, and took 1 from other atoms. With the rest in its lowest known form it would be 0.21 eV in r²SCAN+rVV10.", "r²SCAN+rVV10": 2.41, "RPBE": 1.87, "rev-vdW-DF2": 2.39, "HSE06": 2.3}, {"member": "6.4 per nm², or 4/3 for each (1×1) cell of the unreconstructed face", "note": "Bonds cut: 1 Si–Si and 1 Si–H. It had 3 of its 4 ligands, and took 1 from other atoms. With the rest in its lowest known form it would be -0.04 eV in r²SCAN+rVV10.", "r²SCAN+rVV10": 2.13, "RPBE": 1.62, "rev-vdW-DF2": 1.91, "HSE06": 1.98}, {"member": "9.6 per nm², or 2 for each (1×1) cell of the unreconstructed face", "note": "Bonds cut: 2 Si–Si and 2 Si–H. It had 2 of its 4 ligands, and took 2 from other atoms. With the rest in its lowest known form it would be 1.18 eV in r²SCAN+rVV10.", "r²SCAN+rVV10": 1.29, "RPBE": 0.77, "rev-vdW-DF2": 1.22, "HSE06": 1.06}], "agreement": {"margin": 0.03, "all methods": {"on_each_member's_sign": {"agree": 5, "disagree": 0}, "on_each_pair's_order": {"agree": 8, "disagree": 2}}, "RPBE against r²SCAN+rVV10": {"on_each_member's_sign": {"agree": 5, "disagree": 0}, "on_each_pair's_order": {"agree": 8, "disagree": 2}, "mean_difference": -0.712, "mean_absolute_difference_as_percent_of_the_mean_size": 34.4, "mean_absolute_difference_in_changes_between_members_as_percent_of_their_mean_size": 51.6}, "rev-vdW-DF2 against r²SCAN+rVV10": {"on_each_member's_sign": {"agree": 5, "disagree": 0}, "on_each_pair's_order": {"agree": 9, "disagree": 1}, "mean_difference": -0.18, "mean_absolute_difference_as_percent_of_the_mean_size": 8.7, "mean_absolute_difference_in_changes_between_members_as_percent_of_their_mean_size": 28.0}, "HSE06 against r²SCAN+rVV10": {"on_each_member's_sign": {"agree": 5, "disagree": 0}, "on_each_pair's_order": {"agree": 10, "disagree": 0}, "mean_difference": -0.188, "mean_absolute_difference_as_percent_of_the_mean_size": 9.1, "mean_absolute_difference_in_changes_between_members_as_percent_of_their_mean_size": 13.8}}}, {"quantity": "the energy to take off SiH₃(g), in eV", "methods_and_checks": ["r²SCAN+rVV10. Each value is one local removal from the lowest structure that a search found, with ligands from within 5 Å. What stays behind was only relaxed, so a value is an upper bound, and can jump by several eV between members with the atom that was within reach and how well its hole heals. All the methods share those structures, so their agreement doesn't make such a jump a trend in etching. None has been checked against a measurement. RPBE, rev-vdW-DF2 and HSE06 are single points on the r²SCAN+rVV10 structures and lattice, and of those only rev-vdW-DF2 has dispersion. The cell keeps the untreated lattice, so a modified layer can be strained. Energies have no zero-point, thermal or spin–orbit terms, and none is a barrier."], "members": [{"member": "3.2 per nm², or 2/3 for each (1×1) cell of the unreconstructed face", "note": "Bonds cut: 1 Si–Si. It had 3 of its 3 ligands already.", "r²SCAN+rVV10": 2.98, "RPBE": 2.54, "rev-vdW-DF2": 3.02, "HSE06": 2.88}, {"member": "4.8 per nm², or 1 for each (1×1) cell of the unreconstructed face", "note": "Bonds cut: 1 Si–Si. It had 3 of its 3 ligands already.", "r²SCAN+rVV10": 2.93, "RPBE": 2.44, "rev-vdW-DF2": 2.96, "HSE06": 2.82}, {"member": "6.4 per nm², or 4/3 for each (1×1) cell of the unreconstructed face", "note": "Bonds cut: 1 Si–Si. It had 3 of its 3 ligands already.", "r²SCAN+rVV10": 3.03, "RPBE": 2.61, "rev-vdW-DF2": 3.09, "HSE06": 2.92}, {"member": "9.6 per nm², or 2 for each (1×1) cell of the unreconstructed face", "note": "Bonds cut: 1 Si–Si. It had 3 of its 3 ligands already.", "r²SCAN+rVV10": 2.96, "RPBE": 2.28, "rev-vdW-DF2": 3.01, "HSE06": 2.74}], "agreement": {"margin": 0.03, "all methods": {"on_each_member's_sign": {"agree": 4, "disagree": 0}, "on_each_pair's_order": {"agree": 4, "disagree": 1, "too_close_to_tell": 1}}, "RPBE against r²SCAN+rVV10": {"on_each_member's_sign": {"agree": 4, "disagree": 0}, "on_each_pair's_order": {"agree": 4, "disagree": 0, "too_close_to_tell": 2}, "mean_difference": -0.508, "mean_absolute_difference_as_percent_of_the_mean_size": 17.1, "mean_absolute_difference_in_changes_between_members_as_percent_of_their_mean_size": 259.4}, "rev-vdW-DF2 against r²SCAN+rVV10": {"on_each_member's_sign": {"agree": 4, "disagree": 0}, "on_each_pair's_order": {"agree": 4, "disagree": 0, "too_close_to_tell": 2}, "mean_difference": 0.045, "mean_absolute_difference_as_percent_of_the_mean_size": 1.5, "mean_absolute_difference_in_changes_between_members_as_percent_of_their_mean_size": 31.3}, "HSE06 against r²SCAN+rVV10": {"on_each_member's_sign": {"agree": 4, "disagree": 0}, "on_each_pair's_order": {"agree": 4, "disagree": 0, "too_close_to_tell": 2}, "mean_difference": -0.135, "mean_absolute_difference_as_percent_of_the_mean_size": 4.5, "mean_absolute_difference_in_changes_between_members_as_percent_of_their_mean_size": 112.5}}}]}